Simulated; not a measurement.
{"formula": "Cu5Zn5Ga2", "space_group": "R-3m", "property": "Bader charges", "method": {"name": "r²SCAN, with Bader's analysis of the density", "program": "our DFT code", "known_error": "In our tests on over 100 crystals, our DFT code's and VASP's mean charges of an element differed by 0.01 e in the median, and by about 0.3 e at most, in perchlorates, where our DFT code's match a calculation with all the electrons."}, "notes": ["Sites are numbered by element in the order of the structure's list, and are given only where an element's atoms differ by 0.05 e or more.", "A Bader charge is not an oxidation state: in a salt it's usually smaller, and in an alloy it also counts how the atoms share the space.", "Our own script averages the atoms' charges, and gives any maximum of the density on a bond between two like atoms of a non-metal or metalloid to those atoms.", "Electrons between the atoms, as in an electride, count as an atom's unless the density has a maximum there."], "structure": {"cell": {"a": 4.125, "c": 33.386}, "sites": [["Cu", "3a", 0, 0, 0], ["Cu", "6c", 0, 0, 0.1475], ["Cu", "6c", 0, 0, 0.3792], ["Zn", "3b", 0, 0, 0.5], ["Zn", "6c", 0, 0, 0.221], ["Zn", "6c", 0, 0, 0.3033], ["Ga", "6c", 0, 0, 0.0751]], "relaxed_in": "r²SCAN", "starting_structure": "a calculated one from the Alexandria database"}, "values": {"mean_charges_e": {"Cu": -0.2, "Zn": 0.21, "Ga": -0.02}, "charges_of_unlike_sites_e": {"Cu1": -0.11, "Cu2": -0.25, "Cu3": -0.2, "Zn1": 0.23, "Zn2": 0.25, "Zn3": 0.17}, "mean_basin_volumes_Å3": {"Cu": 13.2, "Zn": 13.3, "Ga": 15.6}}, "ground_state": {"method": "r²SCAN", "program": "our DFT code", "energy_above_hull_meV_per_atom": 65, "magnetic_order": "none"}, "notes_on_the_results": {"notes": ["The remaining notes are on the crystal's structure and ground state.", "The crystal's relaxation began in space group C2/m with 12 atoms in the primitive cell, and ended within 0.03 Å of the higher symmetry of space group R-3m."]}, "run_times": {"this_property": ["Our DFT code, r²SCAN single point with Bader charges (12 atoms, 576 k-points): 15 s on 16 vCPUs (AMD EPYC)."]}}